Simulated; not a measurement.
{"formula": "RbNdMo2O8", "space_group": "Pbcn", "property": "point defect", "of": {"defect": "Mo on Nd's site"}, "method": {"name": "DD-RSH-CAM supercell at one k-point, with the atoms held where r²SCAN left them after a search in PBEsol, and corrected for its size", "program": "VASP 6.6.1, with our DFT code for the band gap and the permittivities, and pydefect 0.10.1 for the correction"}, "notes": ["Where Mo has a partly filled d or f shell, its levels are less sure, since its structures and spins come from semilocal functionals, and a hybrid too can misplace such a shell.", "Each charge's spin was chosen at a k-point that splits degenerate levels, and in PBEsol unless another came close there, so a higher one may be the true one. Only the nearest neighbours are listed, so longer bonds may be left out.", "The remaining notes are on the crystal's structure and ground state.", "Nd is calculated as trivalent, with its 4f electrons held in the core, so their moment and levels are left out. Its PAW file is pslibrary's, regenerated with an added f projector that was set by agreement with VASP.", "The gap in r²SCAN is usually too narrow, but the 4f levels that are left out, above all Pr's and Tb's, can really lie inside a wide gap, and make the real one narrower still."], "caution": "Some of these results are doubtful; see the notes after them.", "values": {"host_band_gap_eV": 7.15, "stable_charges": [3, 2, 1, 0, -1], "transition_levels": [{"charges": "+3/+2", "above_valence_band_eV": 2.12, "below_conduction_band_eV": 5.03}, {"charges": "+2/+1", "above_valence_band_eV": 2.96, "below_conduction_band_eV": 4.19}, {"charges": "+1/0", "above_valence_band_eV": 4.13, "below_conduction_band_eV": 3.02}, {"charges": "0/-1", "above_valence_band_eV": 6.89, "below_conduction_band_eV": 0.26}]}, "structure": {"cell": {"a": 5.184, "b": 19.056, "c": 8.261}, "sites": [["Rb", "4c", 0, 0.2299, 0.25], ["Nd", "4c", 0, 0.9933, 0.25], ["Mo", "8d", 0.0197, 0.3995, 0.5158], ["O", "8d", 0.1034, 0.3156, 0.9748], ["O", "8d", 0.2348, 0.4091, 0.683], ["O", "8d", 0.2205, 0.4015, 0.3431], ["O", "8d", 0.2452, 0.4629, 0.0011]], "relaxed_in": "r²SCAN", "starting_structure": "a measured one from the Crystallography Open Database"}, "ground_state": {"method": "r²SCAN", "program": "our DFT code", "energy_above_hull_meV_per_atom": 0, "magnetic_order_without_4f_moments": "none"}, "notes_on_the_results": {"notes": ["Charges from +3 to −1 were calculated, in a supercell of 96 atoms whose images lie 9.8 Å apart. There, at one mean-value k-point, away from Γ, VASP relaxed 23 defect structures with PBEsol, and then, with r²SCAN, the best at each charge that the defect held. A relaxation stops, often at its first step in the second functional, once it is predicted to gain under 4 meV more in the first or 8 meV in the second, and that gain is counted. One that runs out of steps may have up to 50 meV left. The size correction (after Kumagai and Oba) uses a static permittivity taken as 6.3 to 10.4 by axis. In our DFT code's perturbation theory with r²SCAN a polar vibration is too near zero in frequency to fix the permittivity, and that vibration is taken as real and very soft.", "VASP then ran DD-RSH-CAM on five of the defect's structures and on the perfect cell, with the atoms held. Those are the states that were stable in r²SCAN or might become so, with any other spin that lay lowest in PBEsol but that neither of the two could hold, and the hybrid hasn't tested any other charge. The valence-band top is the perfect cell's highest level, moved by r²SCAN's step from its k-point to the true top, and the gap of 7.1 eV is DD-RSH-CAM's by our DFT code. The 4f electrons of Nd are held in the core, so any band edge, level or trapping that they would bring is left out. DD-RSH-CAM's share of exact exchange falls from 100% at short range to 31% at long range, which is the inverse of the crystal's electronic permittivity, and is half way between at 0.4 Å. Where a band edge is made of d levels whose shell isn't full, DD-RSH-CAM's gap can be far too wide: by 1 to 3 eV in the monoxides from MnO to NiO (Liu et al., 2020, J. Phys.: Condens. Matter 32, 015502). In our tests it is 0.7 eV too wide in TiO₂, whose shell is empty, and in LiCoO₂, whose cobalt has no moment, it is 6.5 eV where HSE06 gives 4.2.", "As the Fermi level rises through the gap, the defect's charge goes from +3 to +2, then +1, then 0, then −1. (+3/+2) lies 2.12 eV above the valence-band top and 5.03 eV below the conduction-band bottom. (+2/+1) lies 2.96 eV above the valence-band top and 4.19 eV below the conduction-band bottom. (+1/0) lies 4.13 eV above the valence-band top and 3.02 eV below the conduction-band bottom. (0/−1) lies 6.89 eV above the valence-band top and 0.26 eV below the conduction-band bottom.", "Counting from the valence-band top, the study from r²SCAN's energies, in HSE06's gap of 5.1 eV, has (+3/+2) at 1.31 eV; (+2/+1) at 2.08 eV; (+1/0) at 3.03 eV; (0/−1) at 4.86 eV. That puts (+3/+2) 3.82 eV, (+2/+1) 3.05 eV, (+1/0) 2.10 eV and (0/−1) 0.27 eV below HSE06's conduction-band bottom.", "At a charge of +3, it has 6 O at 1.79 to 2.15 Å, where Nd had 8 O at 2.38 to 2.60 Å (of which 2 O are now 3.32 Å away), and lies 0.6 Å off the site, and 2 O atoms have moved 0.9 to 1.1 Å towards the defect's site. At a charge of +2, with one unpaired electron and 82% of the atoms' spin on one Mo, it has 6 O at 1.80 to 2.13 Å, where Nd had 8 O at 2.38 to 2.60 Å (of which 2 O are now 3.31 Å away), and lies 0.6 Å off the site, and 2 O atoms have moved 0.9 to 1.0 Å towards the defect's site. At a charge of +1, with two unpaired electrons and 89% of the atoms' spin on one Mo, it has 6 O at 1.93 to 2.10 Å, where Nd had 8 O at 2.38 to 2.60 Å (of which 2 O are now 3.37 Å away), and lies 0.6 Å off the site, and 2 O atoms have moved 0.8 to 0.9 Å towards the defect's site. At a charge of 0, with three unpaired electrons and 87% of the atoms' spin on one Mo, it has 6 O at 2.02 to 2.15 Å, where Nd had 8 O at 2.38 to 2.60 Å (of which 2 O are now 3.38 to 3.45 Å away), and lies 0.6 Å off the site, and 2 O atoms have moved 0.7 to 0.9 Å towards the defect's site. At a charge of −1, with two unpaired electrons and 71% of the atoms' spin on one Mo, it has 6 O at 2.05 to 2.18 Å, where Nd had 8 O at 2.38 to 2.60 Å (of which 2 O are now 3.30 to 3.48 Å away), and lies 0.6 Å off the site, and one O atom has moved 0.8 Å towards the defect's site.", "At a charge of +3, DD-RSH-CAM leaves a force of 2.3 eV/Å, net of any in the perfect cell, on an atom, so that state might gain up to some tenths of an eV by relaxing.", "In the study in r²SCAN, the last electron at a charge of −1 is bound hardly more deeply, if at all, than one that traps itself in the perfect crystal, which gains 0.72 eV with its self-interaction avoided. So it may belong or pass to the host, and that charge may not be stable."], "on_the_method": {"known_error": "This sort of defect wasn't checked systematically, but donors' levels deeper than 0.1 eV were 0.4 eV from measured ones on average, and anion vacancies' 0.2 eV."}}, "run_times": {"this_property": ["Our DFT code, r²SCAN DFPT permittivity and Born charges with their ground state (48 atoms, 12 k-points): 6.8 min on 16 vCPUs (Intel Xeon).", "Our DFT code, RPA@r²SCAN dielectric matrix at one q-point with its ground state (48 atoms, 2 k-points, 3,404 empty bands, 100 eV screening cutoff): 6.4 min on 16 vCPUs (Intel Xeon).", "Our DFT code, DD-RSH-CAM single point (48 atoms, 8 k-points): 7.3 min on 32 vCPUs (Intel Xeon).", "Our DFT code, DD-RSH-CAM's screened stand-in single point with band energies (48 atoms, 8 k-points, bands at 1 k-point): 2.6 min on 32 vCPUs (AMD EPYC).", "Our DFT code, r²SCAN single point (48 atoms, 12 k-points): 31 s on 4 vCPUs (AMD EPYC).", "Our DFT code, HSE06 single point with band energies (48 atoms, 8 k-points, bands at 1 k-point): 2.8 min on 32 vCPUs (AMD EPYC).", "Our DFT code, r²SCAN single point with band energies (48 atoms, 24 k-points, bands at 4 k-points): 17 s on 16 vCPUs (AMD EPYC).", "Our DFT code, r²SCAN DFPT Γ-point phonons, permittivity and Born charges with their ground state (48 atoms, 12 k-points): 29 min on 16 vCPUs (AMD EPYC).", "pydefect, finite-size charge corrections, 27 runs: 2 to 3 s each on 4 vCPUs, summing to 68 s.", "Its runs, timed or not, include those on the perfect crystal, and the semilocal search for the defect's structures."]}}